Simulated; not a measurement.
{"material": "amorphous MgO on SiGe₃", "family": "amorphous insulators on silicon, germanium and other cubic channels", "design": {"channel": "SiGe3", "host": "Mg", "guest": null, "share": 0.4, "nitrogen": 0}, "what": "one periodic stack of amorphous MgO and SiGe₃(001), with two interfaces", "formula": "Mg78Ge64O94Si24", "method": "A stack is periodic, with two abrupt interfaces on SiGe₃(001), and has no native oxide, interlayer, hydrogen or fixed charge. The insulator has just enough extra anions to take the electrons of the faces' cut bonds. The channel is an unstrained, ordered cell of eight atoms, and not a random alloy. The insulator was melted and quenched between the faces by the learned potential PET-MAD, with every mass set to 25 u, under restraints that keep the channel whole, its back bonds free of anions, the anions apart and the film unpolarised. Then r²SCAN relaxed it for up to about eight steps at one k-point, with the channel's inner planes held, and lined up the two sides by the potentials at their atoms. The insulator's edges are medians over 6 cells of the glass alone, which PET-MAD quenched and r²SCAN relaxed. They are from PBE0 with 1/ε∞ of exact exchange, in one snapshot of PET-MAD's zero-point and 300 K vibrations. The channel's edges are HSE06's at r²SCAN's lattice, with the valence edge raised as spin–orbit coupling raises r²SCAN's. The code is our DFT code, but for the channel's lattice and spin–orbit shift and the glass's ε∞, which are VASP's.", "check_against_measurements": {"summary": "This method failed its check, against internal photoemission from one group on 12 channels and photoemission from seven groups on silicon. Between channels, a change in the insulator's conduction edge over the channel's valence edge was 0.68 eV off (root mean square), where 0.5 was allowed and predicting no change gives 0.70. A change of insulator was 0.69 eV off for electrons, against 0.64, and 0.87 for holes, against 0.92. Without silica, both were about twice as far off as predicting no change. Against internal photoemission, the conduction edges of insulators other than silica lay 0.5 eV too low on silicon, on average, and 0.5 eV too high on germanium. Barriers for holes were 0.7 eV too high on average, and Al₂O₃'s and HfO₂'s on silicon 0.9 to 2.3 eV too high. Nine of the alloy channels weren't compared, SiGe among them. The channel's gap, which the barrier for electrons subtracts, is unchecked, as are the density, the permittivity and the bonds.", "properties": {}}, "caveats": ["The potential feels no long-range field, and it sets where the ions near the interface end up, and so the interface's dipole. Melting eight pairs again in r²SCAN moved their mean barriers by up to 0.7 eV, and the standard errors leave that out.", "A stack has a gap if r²SCAN gives it over 0.3 eV at its one k-point. The others are averaged in, and the mean is unsound if they are the majority.", "By our own rule, a cell is partly crystallised if its cations' strongest Bragg peak is over half a perfect crystal's. Glassy ones have 0.15 to 0.4 of it, and some lie between.", "The hybrid's gaps of these glasses can miss those of real films by about 2 eV either way. Silica's is 9.9 eV against a measured 8.9 (Afanas'ev and Stesmans, 2000)."], "this_stack": {"electron_barrier_ev": 1.571, "hole_barrier_ev": 3.272, "r2scan_gap_at_one_k_point_ev": 1.101}, "mean_of_all_stacks": {"electron_barrier_ev": 1.862, "hole_barrier_ev": 2.981, "percent_with_a_gap": 100.0}, "partly_crystallised": false, "strongest_bragg_peak_of_the_cations": 0.185, "mean_atom_of_the_channel_faces": {"bonds_to_insulator_anions": 2.125, "bonds_to_insulator_cations": 0.312, "bonds_along_the_face": 0.0, "share_with_under_four_bonds": 0.0}, "largest_force_left_ev_angstrom": 0.088, "quench_ps": 14.1, "structure_from_learned_potential": {"lattice_angstrom": [[11.229, 0.0, 0.0], [0.0, 11.229, 0.0], [0.0, 0.0, 31.799]], "sites_fractional": [["Ge", 0.9891, 0.9832, 0.4409], ["Ge", 0.2725, 0.2774, 0.443], ["Ge", 0.0343, 0.5084, 0.4404], ["Ge", 0.2292, 0.743, 0.4386], ["Ge", 0.5149, 0.0035, 0.4373], ["Ge", 0.725, 0.2306, 0.4369], ["Ge", 0.4745, 0.5017, 0.4613], ["Ge", 0.7658, 0.7638, 0.4394], ["Ge", 0.3734, 0.1264, 0.3982], ["Ge", 0.3799, 0.623, 0.4008], ["Ge", 0.8754, 0.1226, 0.3965], ["Ge", 0.8772, 0.6142, 0.3989], ["Si", 0.1411, 0.3794, 0.3942], ["Si", 0.1215, 0.8772, 0.3945], ["Si", 0.6127, 0.3879, 0.4012], ["Si", 0.6321, 0.8744, 0.3938], ["Si", 0.249, 0.0011, 0.3543], ["Si", 0.2572, 0.5052, 0.3529], ["Si", 0.7522, 0.0002, 0.3522], ["Si", 0.7459, 0.4938, 0.3554], ["Ge", 0.0049, 0.2528, 0.3546], ["Ge", 0.9974, 0.7474, 0.3535], ["Ge", 0.5032, 0.2547, 0.3547], ["Ge", 0.5017, 0.7486, 0.3543], ["Ge", 0.1264, 0.1236, 0.309], ["Ge", 0.3736, 0.3764, 0.309], ["Ge", 0.1264, 0.6236, 0.309], ["Ge", 0.3736, 0.8764, 0.309], ["Ge", 0.6264, 0.1236, 0.309], ["Ge", 0.8736, 0.3764, 0.309], ["Ge", 0.6264, 0.6236, 0.309], ["Ge", 0.8736, 0.8764, 0.309], ["Ge", 0.0014, 0.9986, 0.2639], ["Ge", 0.2486, 0.2514, 0.2639], ["Ge", 0.0014, 0.4986, 0.2639], ["Ge", 0.2486, 0.7514, 0.2639], ["Ge", 0.5014, 0.9986, 0.2639], ["Ge", 0.7486, 0.2514, 0.2639], ["Ge", 0.5014, 0.4986, 0.2639], ["Ge", 0.7486, 0.7514, 0.2639], ["Ge", 0.3736, 0.1236, 0.2197], ["Ge", 0.3736, 0.6236, 0.2197], ["Ge", 0.8736, 0.1236, 0.2197], ["Ge", 0.8736, 0.6236, 0.2197], ["Si", 0.1264, 0.3764, 0.2197], ["Si", 0.1264, 0.8764, 0.2197], ["Si", 0.6264, 0.3764, 0.2197], ["Si", 0.6264, 0.8764, 0.2197], ["Si", 0.2486, 0.9986, 0.1766], ["Si", 0.2486, 0.4986, 0.1766], ["Si", 0.7486, 0.9986, 0.1766], ["Si", 0.7486, 0.4986, 0.1766], ["Ge", 0.0014, 0.2514, 0.1766], ["Ge", 0.0014, 0.7514, 0.1766], ["Ge", 0.5014, 0.2514, 0.1766], ["Ge", 0.5014, 0.7514, 0.1766], ["Ge", 0.1264, 0.1236, 0.1324], ["Ge", 0.3736, 0.3764, 0.1324], ["Ge", 0.1264, 0.6236, 0.1324], ["Ge", 0.3736, 0.8764, 0.1324], ["Ge", 0.6264, 0.1236, 0.1324], ["Ge", 0.8736, 0.3764, 0.1324], ["Ge", 0.6264, 0.6236, 0.1324], ["Ge", 0.8736, 0.8764, 0.1324], ["Ge", 0.0041, 0.0009, 0.0843], ["Ge", 0.2423, 0.2588, 0.0871], ["Ge", 0.0037, 0.5015, 0.0875], ["Ge", 0.2476, 0.7533, 0.0841], ["Ge", 0.4997, 0.004, 0.0863], ["Ge", 0.7412, 0.2532, 0.0856], ["Ge", 0.4975, 0.5085, 0.0843], ["Ge", 0.7469, 0.7526, 0.0875], ["Ge", 0.3692, 0.1346, 0.0437], ["Ge", 0.3557, 0.6176, 0.0359], ["Ge", 0.8652, 0.1223, 0.042], ["Ge", 0.8729, 0.6246, 0.0446], ["Si", 0.1375, 0.3968, 0.0416], ["Si", 0.1384, 0.8893, 0.0365], ["Si", 0.6281, 0.3889, 0.0396], ["Si", 0.628, 0.88, 0.0431], ["Si", 0.2837, 0.0043, 0.9926], ["Si", 0.2564, 0.4816, 0.9758], ["Si", 0.7638, 0.9791, 0.9968], ["Si", 0.7729, 0.4916, 0.9964], ["Ge", 0.983, 0.2783, 0.0088], ["Ge", 0.9921, 0.7612, 0.0008], ["Ge", 0.4772, 0.2793, 0.9995], ["Ge", 0.4786, 0.7775, 0.9991], ["Mg", 0.2404, 0.5092, 0.695], ["Mg", 0.4544, 0.0084, 0.5428], ["O", 0.143, 0.6158, 0.4591], ["O", 0.1513, 0.522, 0.556], ["Mg", 0.9996, 0.9579, 0.8409], ["Mg", 0.7067, 0.9248, 0.8755], ["Mg", 0.8646, 0.3118, 0.7457], ["O", 0.0934, 0.5294, 0.7747], ["O", 0.7135, 0.4153, 0.7498], ["O", 0.3199, 0.5437, 0.6398], ["O", 0.8393, 0.283, 0.9051], ["Mg", 0.3859, 0.6848, 0.9065], ["Mg", 0.6775, 0.115, 0.5166], ["Mg", 0.1928, 0.9808, 0.8994], ["Mg", 0.3021, 0.0024, 0.6882], ["O", 0.0288, 0.2192, 0.9605], ["O", 0.1899, 0.234, 0.4864], ["O", 0.447, 0.4126, 0.5797], ["Mg", 0.1314, 0.3503, 0.5325], ["O", 0.4569, 0.8978, 0.7871], ["Mg", 0.5088, 0.1673, 0.611], ["O", 0.2523, 0.0743, 0.9489], ["O", 0.1735, 0.0186, 0.8313], ["O", 0.6102, 0.2768, 0.8704], ["Mg", 0.5458, 0.9721, 0.6617], ["O", 0.2539, 0.7904, 0.4906], ["O", 0.3788, 0.1643, 0.8146], ["O", 0.4818, 0.3219, 0.7446], ["Mg", 0.762, 0.2132, 0.6562], ["O", 0.7055, 0.5449, 0.847], ["O", 0.3179, 0.7097, 0.571], ["Mg", 0.0183, 0.3297, 0.8413], ["Mg", 0.233, 0.1962, 0.8481], ["Mg", 0.4785, 0.3376, 0.9067], ["O", 0.7729, 0.7723, 0.9023], ["O", 0.5873, 0.6339, 0.7703], ["Mg", 0.0956, 0.3687, 0.7528], ["Mg", 0.3747, 0.8553, 0.602], ["Mg", 0.9114, 0.0709, 0.7176], ["O", 0.9773, 0.7563, 0.5445], ["Mg", 0.5836, 0.9966, 0.753], ["O", 0.8836, 0.4011, 0.984], ["O", 0.6215, 0.1139, 0.456], ["Mg", 0.033, 0.9883, 0.6369], ["Mg", 0.768, 0.5045, 0.5985], ["O", 0.771, 0.1841, 0.7169], ["Mg", 0.7413, 0.5528, 0.7841], ["O", 0.5319, 0.1645, 0.5469], ["O", 0.426, 0.2804, 0.6475], ["Mg", 0.3425, 0.7858, 0.7456], ["O", 0.5398, 0.7915, 0.6574], ["Mg", 0.723, 0.7452, 0.9595], ["Mg", 0.9675, 0.5978, 0.7334], ["O", 0.4719, 0.5148, 0.8918], ["O", 0.2832, 0.973, 0.5522], ["O", 0.016, 0.2111, 0.7324], ["Mg", 0.1226, 0.7874, 0.6809], ["Mg", 0.8339, 0.8503, 0.7729], ["O", 0.0072, 0.4444, 0.4896], ["O", 0.5415, 0.74, 0.9482], ["Mg", 0.8184, 0.7068, 0.8463], ["Mg", 0.417, 0.6632, 0.6721], ["Mg", 0.5359, 0.1481, 0.8381], ["Mg", 0.1243, 0.8687, 0.5564], ["O", 0.7827, 0.2365, 0.4893], ["O", 0.721, 0.5671, 0.9569], ["O", 0.3787, 0.4756, 0.8066], ["O", 0.1162, 0.3462, 0.6426], ["O", 0.8673, 0.2944, 0.8103], ["Mg", 0.9785, 0.5705, 0.5466], ["Mg", 0.181, 0.0986, 0.5247], ["O", 0.7229, 0.7316, 0.4918], ["Mg", 0.7061, 0.1744, 0.9094], ["O", 0.1431, 0.4294, 0.9469], ["O", 0.7952, 0.0083, 0.5422], ["Mg", 0.007, 0.4792, 0.6561], ["O", 0.3151, 0.3035, 0.8887], ["O", 0.9736, 0.9061, 0.6908], ["Mg", 0.4188, 0.7915, 0.5152], ["Mg", 0.7484, 0.4844, 0.6931], ["Mg", 0.6298, 0.7715, 0.6033], ["O", 0.1713, 0.0843, 0.6541], ["O", 0.1537, 0.283, 0.8024], ["O", 0.5889, 0.4503, 0.496], ["Mg", 0.1919, 0.2541, 0.9318], ["Mg", 0.785, 0.0111, 0.6048], ["O", 0.5446, 0.0069, 0.8812], ["O", 0.9304, 0.0092, 0.7837], ["Mg", 0.8082, 0.123, 0.8128], ["O", 0.6954, 0.0273, 0.9548], ["O", 0.4722, 0.0546, 0.709], ["Mg", 0.5819, 0.7788, 0.8025], ["Mg", 0.8453, 0.8466, 0.5196], ["O", 0.041, 0.0229, 0.4911], ["O", 0.8516, 0.862, 0.982], ["O", 0.512, 0.7242, 0.8568], ["Mg", 0.1944, 0.6306, 0.6074], ["O", 0.6519, 0.0889, 0.6323], ["O", 0.3622, 0.3763, 0.9735], ["O", 0.3795, 0.3708, 0.4727], ["O", 0.3533, 0.61, 0.7293], ["Mg", 0.0302, 0.5996, 0.8267], ["O", 0.7142, 0.3838, 0.6404], ["Mg", 0.1147, 0.5854, 0.9133], ["Mg", 0.6789, 0.5825, 0.5216], ["Mg", 0.2404, 0.6255, 0.5176], ["Mg", 0.6374, 0.2559, 0.7517], ["Mg", 0.7614, 0.3691, 0.8577], ["Mg", 0.2558, 0.5914, 0.7856], ["O", 0.5267, 0.2113, 0.9512], ["O", 0.7949, 0.8385, 0.6193], ["O", 0.8764, 0.8743, 0.4574], ["O", 0.2976, 0.8436, 0.8877], ["O", 0.0215, 0.7047, 0.9498], ["O", 0.2953, 0.8263, 0.6866], ["Mg", 0.1452, 0.2238, 0.69], ["Mg", 0.9459, 0.8198, 0.912], ["O", 0.5626, 0.5496, 0.6843], ["O", 0.2369, 0.0804, 0.7389], ["O", 0.406, 0.9238, 0.9794], ["O", 0.246, 0.3457, 0.7208], ["Mg", 0.6238, 0.6113, 0.9016], ["O", 0.624, 0.609, 0.5811], ["Mg", 0.8207, 0.8242, 0.6815], ["O", 0.2062, 0.6058, 0.8592], ["O", 0.9298, 0.438, 0.7098], ["Mg", 0.0463, 0.2187, 0.6054], ["O", 0.0644, 0.0339, 0.5748], ["O", 0.9307, 0.57, 0.6104], ["O", 0.7037, 0.8749, 0.7277], ["O", 0.2783, 0.6011, 0.9476], ["Mg", 0.9395, 0.7423, 0.6055], ["Mg", 0.9521, 0.1342, 0.9075], ["O", 0.8143, 0.0615, 0.871], ["Mg", 0.4491, 0.5812, 0.5696], ["Mg", 0.9418, 0.1002, 0.5354], ["Mg", 0.4864, 0.3296, 0.529], ["O", 0.4064, 0.019, 0.6239], ["O", 0.1045, 0.8043, 0.6179], ["Mg", 0.5197, 0.5568, 0.8313], ["O", 0.228, 0.7649, 0.7876], ["O", 0.992, 0.4848, 0.8746], ["Mg", 0.3197, 0.0205, 0.788], ["O", 0.8172, 0.4992, 0.5397], ["O", 0.2232, 0.2347, 0.5724], ["O", 0.0961, 0.6143, 0.6845], ["Mg", 0.4969, 0.4977, 0.7411], ["O", 0.4208, 0.6089, 0.5033], ["O", 0.7302, 0.8445, 0.821], ["Mg", 0.5314, 0.4248, 0.6392], ["O", 0.086, 0.2202, 0.8826], ["O", 0.0022, 0.772, 0.853], ["O", 0.0229, 0.9709, 0.9041], ["Mg", 0.8744, 0.3579, 0.5155], ["O", 0.4741, 0.9409, 0.4852], ["Mg", 0.3374, 0.3141, 0.781], ["Mg", 0.6348, 0.7047, 0.7096], ["Mg", 0.3106, 0.464, 0.8647], ["Mg", 0.1882, 0.7789, 0.8449], ["Mg", 0.0994, 0.1172, 0.7764], ["Mg", 0.9681, 0.3783, 0.9261], ["Mg", 0.4402, 0.8846, 0.8564], ["Mg", 0.2555, 0.0839, 0.6016], ["O", 0.5173, 0.8544, 0.5645], ["Mg", 0.2933, 0.3645, 0.6128], ["O", 0.9795, 0.265, 0.5503], ["O", 0.6444, 0.1192, 0.791], ["O", 0.8038, 0.6569, 0.6992], ["O", 0.8808, 0.6612, 0.7877], ["Mg", 0.515, 0.0322, 0.9418], ["O", 0.9055, 0.1187, 0.6354], ["Mg", 0.4047, 0.2245, 0.7045]]}, "structure_after_r2scan": {"lattice_angstrom": [[11.229, 0.0, 0.0], [0.0, 11.229, 0.0], [0.0, 0.0, 31.799]], "sites_fractional": [["Ge", 0.98, 0.9833, 0.4397], ["Ge", 0.2643, 0.2772, 0.4419], ["Ge", 0.026, 0.5073, 0.4389], ["Ge", 0.2161, 0.7439, 0.4379], ["Ge", 0.5058, 0.0036, 0.4368], ["Ge", 0.7166, 0.2294, 0.4358], ["Ge", 0.4616, 0.5056, 0.4595], ["Ge", 0.7596, 0.7647, 0.4381], ["Ge", 0.3677, 0.1268, 0.3979], ["Ge", 0.3714, 0.6284, 0.401], ["Ge", 0.8695, 0.125, 0.3963], ["Ge", 0.8706, 0.6146, 0.3986], ["Si", 0.135, 0.3798, 0.3936], ["Si", 0.1141, 0.8791, 0.394], ["Si", 0.6069, 0.3884, 0.4007], ["Si", 0.6254, 0.8755, 0.394], ["Si", 0.2465, 0.9998, 0.3536], ["Si", 0.2549, 0.5046, 0.3526], ["Si", 0.7499, 0.9987, 0.3519], ["Si", 0.7428, 0.4911, 0.3546], ["Ge", 0.0027, 0.251, 0.3536], ["Ge", 0.9944, 0.7454, 0.3529], ["Ge", 0.5012, 0.2528, 0.3541], ["Ge", 0.4996, 0.7472, 0.3537], ["Ge", 0.1264, 0.1236, 0.309], ["Ge", 0.3736, 0.3764, 0.309], ["Ge", 0.1264, 0.6236, 0.309], ["Ge", 0.3736, 0.8764, 0.309], ["Ge", 0.6264, 0.1236, 0.309], ["Ge", 0.8736, 0.3764, 0.309], ["Ge", 0.6264, 0.6236, 0.309], ["Ge", 0.8736, 0.8764, 0.309], ["Ge", 0.0014, 0.9986, 0.2639], ["Ge", 0.2486, 0.2514, 0.2639], ["Ge", 0.0014, 0.4986, 0.2639], ["Ge", 0.2486, 0.7514, 0.2639], ["Ge", 0.5014, 0.9986, 0.2639], ["Ge", 0.7486, 0.2514, 0.2639], ["Ge", 0.5014, 0.4986, 0.2639], ["Ge", 0.7486, 0.7514, 0.2639], ["Ge", 0.3736, 0.1236, 0.2197], ["Ge", 0.3736, 0.6236, 0.2197], ["Ge", 0.8736, 0.1236, 0.2197], ["Ge", 0.8736, 0.6236, 0.2197], ["Si", 0.1264, 0.3764, 0.2197], ["Si", 0.1264, 0.8764, 0.2197], ["Si", 0.6264, 0.3764, 0.2197], ["Si", 0.6264, 0.8764, 0.2197], ["Si", 0.2486, 0.9986, 0.1766], ["Si", 0.2486, 0.4986, 0.1766], ["Si", 0.7486, 0.9986, 0.1766], ["Si", 0.7486, 0.4986, 0.1766], ["Ge", 0.0014, 0.2514, 0.1766], ["Ge", 0.0014, 0.7514, 0.1766], ["Ge", 0.5014, 0.2514, 0.1766], ["Ge", 0.5014, 0.7514, 0.1766], ["Ge", 0.1264, 0.1236, 0.1324], ["Ge", 0.3736, 0.3764, 0.1324], ["Ge", 0.1264, 0.6236, 0.1324], ["Ge", 0.3736, 0.8764, 0.1324], ["Ge", 0.6264, 0.1236, 0.1324], ["Ge", 0.8736, 0.3764, 0.1324], ["Ge", 0.6264, 0.6236, 0.1324], ["Ge", 0.8736, 0.8764, 0.1324], ["Ge", 0.0036, 0.9995, 0.0854], ["Ge", 0.2427, 0.2575, 0.0878], ["Ge", 0.0043, 0.4989, 0.088], ["Ge", 0.2496, 0.7501, 0.0854], ["Ge", 0.4999, 0.0021, 0.0878], ["Ge", 0.7422, 0.2498, 0.0863], ["Ge", 0.4997, 0.5068, 0.0854], ["Ge", 0.7476, 0.7501, 0.0887], ["Ge", 0.3673, 0.1279, 0.0455], ["Ge", 0.3543, 0.6103, 0.038], ["Ge", 0.8628, 0.1158, 0.0426], ["Ge", 0.8679, 0.6164, 0.0457], ["Si", 0.1322, 0.3886, 0.0415], ["Si", 0.135, 0.8824, 0.0384], ["Si", 0.6259, 0.3816, 0.0407], ["Si", 0.6249, 0.8748, 0.0454], ["Si", 0.2817, 0.994, 0.9958], ["Si", 0.2444, 0.4639, 0.9791], ["Si", 0.7618, 0.9688, 0.9995], ["Si", 0.7728, 0.4786, 0.9972], ["Ge", 0.9805, 0.268, 0.0088], ["Ge", 0.9881, 0.7529, 0.004], ["Ge", 0.473, 0.2702, 0.0012], ["Ge", 0.478, 0.7668, 0.0025], ["Mg", 0.2226, 0.4937, 0.6941], ["Mg", 0.4447, 0.0088, 0.546], ["O", 0.1355, 0.6127, 0.4578], ["O", 0.1396, 0.5194, 0.5547], ["Mg", 0.9918, 0.938, 0.8463], ["Mg", 0.7038, 0.9064, 0.8768], ["Mg", 0.8536, 0.299, 0.7459], ["O", 0.0756, 0.4776, 0.7812], ["O", 0.7027, 0.4019, 0.7512], ["O", 0.301, 0.5382, 0.6407], ["O", 0.8293, 0.2675, 0.9082], ["Mg", 0.36, 0.6553, 0.9067], ["Mg", 0.667, 0.1127, 0.5152], ["Mg", 0.1856, 0.957, 0.9055], ["Mg", 0.2796, 0.9781, 0.6956], ["O", 0.0262, 0.204, 0.9615], ["O", 0.1837, 0.2329, 0.4858], ["O", 0.4303, 0.4182, 0.5763], ["Mg", 0.1201, 0.3483, 0.5304], ["O", 0.447, 0.8851, 0.7983], ["Mg", 0.5053, 0.1738, 0.6079], ["O", 0.2474, 0.0604, 0.952], ["O", 0.1709, 0.9903, 0.8416], ["O", 0.6045, 0.2541, 0.8703], ["Mg", 0.5264, 0.9762, 0.6594], ["O", 0.2347, 0.791, 0.4903], ["O", 0.3728, 0.141, 0.8169], ["O", 0.4699, 0.3082, 0.7444], ["Mg", 0.7482, 0.2167, 0.6552], ["O", 0.6955, 0.5256, 0.8503], ["O", 0.3057, 0.709, 0.5696], ["Mg", 0.0181, 0.3294, 0.8359], ["Mg", 0.2195, 0.1706, 0.8505], ["Mg", 0.4744, 0.3132, 0.9066], ["O", 0.768, 0.759, 0.9053], ["O", 0.5728, 0.613, 0.7748], ["Mg", 0.0962, 0.3274, 0.7533], ["Mg", 0.3782, 0.8456, 0.6031], ["Mg", 0.8959, 0.0691, 0.7041], ["O", 0.964, 0.7545, 0.543], ["Mg", 0.5584, 0.9792, 0.7552], ["O", 0.8846, 0.3911, 0.9847], ["O", 0.6151, 0.1118, 0.4547], ["Mg", 0.0294, 0.9779, 0.6353], ["Mg", 0.7556, 0.5038, 0.5978], ["O", 0.7584, 0.1774, 0.715], ["Mg", 0.7298, 0.5351, 0.7877], ["O", 0.5246, 0.1687, 0.545], ["O", 0.4188, 0.2836, 0.6442], ["Mg", 0.2563, 0.7813, 0.749], ["O", 0.5017, 0.7967, 0.6499], ["Mg", 0.7216, 0.7297, 0.9621], ["Mg", 0.9529, 0.5712, 0.7358], ["O", 0.4621, 0.4897, 0.8954], ["O", 0.2703, 0.9691, 0.5505], ["O", 0.0112, 0.1832, 0.7294], ["Mg", 0.0937, 0.7706, 0.6783], ["Mg", 0.8206, 0.8371, 0.7756], ["O", 0.9975, 0.4429, 0.4881], ["O", 0.5437, 0.728, 0.9533], ["Mg", 0.8123, 0.6843, 0.8503], ["Mg", 0.3904, 0.6647, 0.6759], ["Mg", 0.5314, 0.1227, 0.8391], ["Mg", 0.1161, 0.8651, 0.5543], ["O", 0.7734, 0.2335, 0.4884], ["O", 0.7178, 0.5518, 0.9581], ["O", 0.3664, 0.4492, 0.8101], ["O", 0.0975, 0.343, 0.6387], ["O", 0.8615, 0.2776, 0.8103], ["Mg", 0.9667, 0.5689, 0.5457], ["Mg", 0.173, 0.0966, 0.5235], ["O", 0.7163, 0.7297, 0.4904], ["Mg", 0.7008, 0.1549, 0.9099], ["O", 0.1397, 0.4128, 0.9461], ["O", 0.7845, 0.0064, 0.5424], ["Mg", 0.989, 0.4751, 0.6549], ["O", 0.3097, 0.2762, 0.8904], ["O", 0.9544, 0.8964, 0.6873], ["Mg", 0.3988, 0.7989, 0.5142], ["Mg", 0.7333, 0.473, 0.6942], ["Mg", 0.6148, 0.7688, 0.6018], ["O", 0.1712, 0.0706, 0.657], ["O", 0.1519, 0.2375, 0.7998], ["O", 0.5768, 0.4552, 0.4941], ["Mg", 0.1863, 0.238, 0.9331], ["Mg", 0.775, 0.0069, 0.6054], ["O", 0.544, 0.9902, 0.8858], ["O", 0.9242, 0.9848, 0.7896], ["Mg", 0.8039, 0.1054, 0.8131], ["O", 0.6933, 0.0168, 0.9578], ["O", 0.4447, 0.0455, 0.709], ["Mg", 0.566, 0.7588, 0.8071], ["Mg", 0.8331, 0.8456, 0.5183], ["O", 0.033, 0.0213, 0.4901], ["O", 0.8486, 0.8515, 0.985], ["O", 0.5018, 0.7003, 0.862], ["Mg", 0.1869, 0.6275, 0.6048], ["O", 0.6432, 0.0899, 0.6321], ["O", 0.3533, 0.3612, 0.9773], ["O", 0.3696, 0.3722, 0.4711], ["O", 0.3263, 0.5909, 0.7326], ["Mg", 0.0249, 0.5976, 0.8241], ["O", 0.6962, 0.3841, 0.6394], ["Mg", 0.1025, 0.5716, 0.9158], ["Mg", 0.6717, 0.582, 0.5201], ["Mg", 0.2282, 0.6232, 0.5157], ["Mg", 0.6265, 0.2418, 0.7523], ["Mg", 0.7552, 0.3506, 0.8594], ["Mg", 0.241, 0.5538, 0.7864], ["O", 0.5215, 0.1987, 0.9537], ["O", 0.7767, 0.8331, 0.6198], ["O", 0.8681, 0.8754, 0.4569], ["O", 0.2917, 0.823, 0.8936], ["O", 0.0143, 0.6928, 0.9537], ["O", 0.2662, 0.8029, 0.6868], ["Mg", 0.121, 0.2221, 0.6821], ["Mg", 0.9374, 0.8071, 0.9162], ["O", 0.5423, 0.5498, 0.6867], ["O", 0.2083, 0.9634, 0.7511], ["O", 0.4029, 0.9131, 0.983], ["O", 0.235, 0.3191, 0.7162], ["Mg", 0.6088, 0.5967, 0.905], ["O", 0.6136, 0.6061, 0.58], ["Mg", 0.8012, 0.8101, 0.6824], ["O", 0.2177, 0.5916, 0.8691], ["O", 0.9105, 0.4193, 0.7063], ["Mg", 0.0348, 0.2141, 0.6007], ["O", 0.0516, 0.0327, 0.5752], ["O", 0.9172, 0.5705, 0.6098], ["O", 0.6815, 0.8572, 0.73], ["O", 0.2672, 0.5903, 0.9557], ["Mg", 0.923, 0.7419, 0.6034], ["Mg", 0.9458, 0.1221, 0.9083], ["O", 0.8098, 0.0442, 0.872], ["Mg", 0.4408, 0.5855, 0.5645], ["Mg", 0.931, 0.0964, 0.5331], ["Mg", 0.4755, 0.3321, 0.5264], ["O", 0.4088, 0.023, 0.6149], ["O", 0.0878, 0.7978, 0.6166], ["Mg", 0.5097, 0.5331, 0.8346], ["O", 0.169, 0.7097, 0.7934], ["O", 0.9876, 0.4782, 0.8741], ["Mg", 0.308, 0.9926, 0.7987], ["O", 0.8069, 0.4953, 0.5393], ["O", 0.21, 0.23, 0.572], ["O", 0.0761, 0.5995, 0.6894], ["Mg", 0.4768, 0.4867, 0.7423], ["O", 0.4059, 0.612, 0.5009], ["O", 0.7192, 0.8188, 0.8238], ["Mg", 0.5142, 0.4344, 0.6373], ["O", 0.0722, 0.2237, 0.8829], ["O", 0.9947, 0.7548, 0.859], ["O", 0.0145, 0.9586, 0.9097], ["Mg", 0.8639, 0.3564, 0.5133], ["O", 0.4607, 0.9474, 0.4852], ["Mg", 0.3376, 0.2864, 0.7847], ["Mg", 0.6225, 0.6864, 0.7171], ["Mg", 0.3018, 0.4387, 0.869], ["Mg", 0.1809, 0.7597, 0.8505], ["Mg", 0.0799, 0.0709, 0.7733], ["Mg", 0.9698, 0.3578, 0.9223], ["Mg", 0.438, 0.8637, 0.865], ["Mg", 0.2491, 0.0789, 0.6016], ["O", 0.5088, 0.8477, 0.5608], ["Mg", 0.282, 0.3648, 0.6097], ["O", 0.9679, 0.2611, 0.5475], ["O", 0.6372, 0.1009, 0.7905], ["O", 0.7882, 0.6438, 0.7022], ["O", 0.8732, 0.6408, 0.7898], ["Mg", 0.5135, 0.0194, 0.9459], ["O", 0.8988, 0.1134, 0.6385], ["Mg", 0.393, 0.2254, 0.6998]]}, "definitions": "The barrier for holes is the channel's valence edge less the insulator's, and that for electrons is the insulator's conduction edge less the channel's. By our own rule, the glass's valence edge passes over one filled level for every 20 anions, which in oxides usually puts it 0.2 to 0.7 eV under the highest, and with nitrogen can put it further. Its conduction edge passes over up to as many empty levels that are spread over fewer than ten atoms.", "run_times": ["r²SCAN and HSE06 on the channel's crystal in our DFT code (8 atoms): 227 s on 16 vCPUs (AMD EPYC).", "melt, quench and vibrations of the glass with PET-MAD, 6 runs (132 atoms): 2,167 to 2,276 s each on 4 vCPUs (AMD EPYC).", "r²SCAN relaxation of the glass in our DFT code, 6 runs (132 atoms): 111 to 925 s each on 16 vCPUs (AMD EPYC, Intel Xeon).", "levels of the glass in our DFT code, once with HSE06 and twice with dielectric-dependent PBE0, 6 runs (132 atoms): 323 to 548 s each on 16 vCPUs (AMD EPYC).", "melt and quench of the insulator on the channel with PET-MAD, 10 runs (260 atoms): 792 to 1,871 s each on 16 vCPUs (AMD EPYC, Intel Xeon).", "r²SCAN relaxation of the stack in our DFT code, 10 runs (260 atoms): 180 to 629 s each on 16 vCPUs (AMD EPYC, Intel Xeon)."]}